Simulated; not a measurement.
{"formula": "CaInF5", "space_group": "C2/c", "property": "point defect", "of": {"defect": "F vacancy", "site": ["F", "8f", 0.2397, 0.025, 0.6255]}, "method": {"name": "r²SCAN supercell at one k-point, searched from several starting structures in PBEsol, corrected for its size, and set against HSE06's band edges", "program": "VASP 6.6.1, with our DFT code for the band edges and the permittivity, and pydefect 0.10.1 for the correction", "known_error": "Seven anion vacancies' levels were 0.6 eV from measured ones on average; formation energies were 0.5 eV off for Schottky and Frenkel pairs, nearly all in halides, and a like calculation of neutral oxygen vacancies was 0.8 eV off."}, "notes": ["Charges from +1 to −1 were calculated, in a supercell of 70 atoms whose images lie 10.4 Å apart. There, at one mean-value k-point, away from Γ, VASP relaxed nine defect structures with PBEsol, and then, with r²SCAN, the best at each charge that the defect held. A relaxation stops, often at its first step in the second functional, once it is predicted to gain under 4 meV more in the first or 8 meV in the second, and that gain is counted. One that runs out of steps may have up to 50 meV left. The size correction (after Kumagai and Oba) uses a static permittivity of 4.7 to 9.2 by axis. Of three sites it is on the one that is lowest at a charge of +1, by 0.19 and 0.88 eV in PBEsol. Its other charges were started only there, and on another site its levels may differ.", "The remaining notes are on the crystal's structure and ground state.", "The gap of a halide in r²SCAN is typically 25 to 35% too narrow, by our tests."], "caution": "Some of these results are doubtful; see the notes after them.", "values": {"host_band_gap_eV": 7.37, "stable_charges": [1, 0, -1], "further_charges_may_be_stable": true, "transition_levels": [{"charges": "+1/0", "above_valence_band_eV": 5.53, "below_conduction_band_eV": 1.84}, {"charges": "0/-1", "above_valence_band_eV": 5.78, "below_conduction_band_eV": 1.59}], "formation_energy_with_fermi_level_at_valence_band_top_eV": {"+1": -4.01, "0": 1.52, "-1": 7.3}, "formation_energy_with_fermi_level_in_mid_gap_eV": -0.32, "growth_for_these_energies": {"favours_the_defect": "most", "chemical_potentials_from_elements_at_0_K_eV": {"F": -3.72}, "in_equilibrium_with": ["the phases into which the crystal would decompose, in its place", "solid InF₃ from the Materials Project", "solid InF₂ from Alexandria"]}, "opposite_growth": {"chemical_potentials_from_elements_at_0_K_eV": {"F": -1.09}, "in_equilibrium_with": ["the phases into which the crystal would decompose, in its place", "F₂ gas at 1000 K and 1 bar"], "adds_to_formation_energy_eV": 2.63}, "unpaired_electrons": {"+1": 0, "0": 1, "-1": 0}, "capture_of_a_carrier": {"charge_before": 0, "captures": "hole", "zero_phonon_line_eV": 5.53, "relaxation_energy_eV": 2.41, "mean_phonon_energy_meV": 39, "huang_rhys_factor": 61.7, "classical_barrier_to_nonradiative_capture_eV": 1.01, "emission_peak_if_radiative_eV": 3.12, "emission_width_at_300_K_eV": 0.9}}, "structure": {"cell": {"a": 9.325, "b": 6.735, "c": 7.945, "beta": 115.2}, "sites": [["Ca", "4e", 0, 0.4613, 0.25], ["In", "4a", 0, 0, 0], ["F", "4e", 0, 0.1044, 0.25], ["F", "8f", 0.0122, 0.3052, 0.9661], ["F", "8f", 0.2397, 0.025, 0.6255]], "relaxed_in": "r²SCAN", "starting_structure": "a calculated one, made by putting other elements into a structure from the Materials Project or the Crystallography Open Database and relaxing it with the learned potential PET-OMat"}, "ground_state": {"method": "r²SCAN", "program": "our DFT code", "energy_above_hull_meV_per_atom": 32, "magnetic_order": "none"}, "notes_on_the_results": {"notes": ["Aligned by the mean electrostatic potential, HSE06's valence-band top lies 1.06 eV below r²SCAN's, and its conduction-band bottom 0.37 eV above r²SCAN's, whose gap is 5.95 eV with the supercell's settings. Unless it is said below, a deep level stays put while those edges move, so its depth changes by that edge's shift.", "At a charge of +1, its nearest In (at first 2.03 Å away) moves about 0.3 Å outwards, and its nearest Ca (at first 2.20 Å away) moves about 0.2 Å outwards. At a charge of 0, with one unpaired electron and 62% of the atoms' spin on one In, its nearest In (at first 2.03 Å away) moves about 0.2 Å inwards, and its nearest Ca (at first 2.20 Å away) moves about 0.05 Å outwards. At a charge of −1, its nearest In (at first 2.03 Å away) moves about 0.6 Å inwards, and its nearest Ca (at first 2.20 Å away) moves about 0.1 Å inwards.", "These energies put the crystal 32 meV per atom above its competing phases of other formulas, so it is taken as level with them, which narrows the chemical potentials' range or fixes them.", "At a charge of 0 the defect can capture a hole from the valence-band top, which frees 5.53 eV. The atoms then move, by 8.2 amu^½ Å in mass-weighted distance, and give 2.41 eV to phonons, so the emission peaks at 3.12 eV. Of that relaxation, 0.63 eV is the correction for the cell's size, mostly for the ions' polarisation beyond it. The motion and its forces are only those within the cell. By the forces that set off that motion, the phonons' mean energy is 39 meV, and so the Huang–Rhys factor is 62. That makes the band 0.72 eV wide at half its height in the cold, and 0.90 eV at 300 K. The two states' parabolas cross 1.0 eV up, which is the classical barrier to capture without light. Any error in HSE06's gap passes into these energies. Stiff modes rule the phonons' mean energy, so the Huang–Rhys factor is a lower bound. The hole is taken from its band's edge, though by this method it first traps itself in this crystal, by 1.83 eV, which would lower the zero-phonon line by as much. In our tests in GaN, this method's emission peaks were 0.15 to 0.9 eV too low.", "A separate search, for the crystal's doping limits, found this defect lower, with a formation energy at the valence-band top of 6.38 eV at a charge of −1, though perhaps on another site. So a stable charge or a level may be missing or wrong here.", "F₂ is taken as no richer than at 1000 K and 1 bar, and all else is at 0 K. With the Fermi level less than 4.01 eV above the valence-band top, or less than 0.07 eV below the conduction-band bottom, its energy is below zero, so it would form until it had pushed the Fermi level back.", "HSE06 often makes so wide a gap too narrow, by a few tenths of an eV or, in the widest, by over 2 eV, so levels may lie further from one edge or both than is given, and one just inside the true gap may be missed. The edges' error also passes into the formation energies of charged states, and of those with a shallow or localised carrier.", "Another form of this crystal is 1 meV per atom lower, so this one may be unstable to a distortion that this supercell can't hold."]}, "run_times": {"this_property": ["Our DFT code, r²SCAN single point (14 atoms, 48 k-points): 11 s on 4 vCPUs (Intel Xeon).", "Our DFT code, HSE06 single point with band energies (14 atoms, 30 k-points, bands at 2 k-points): 34 s on 16 vCPUs (AMD EPYC).", "Our DFT code, r²SCAN single point with band energies (14 atoms, 98 k-points, bands at 4 k-points): 17 s on 4 vCPUs (Intel Xeon).", "Our DFT code, r²SCAN DFPT Γ-point phonons, permittivity and Born charges with their ground state (14 atoms, 48 k-points, further k-points of its own for the field's response): 26 s on 16 vCPUs (AMD EPYC).", "pydefect, finite-size charge corrections, 10 runs: 2 to 3 s each on 4 vCPUs (AMD EPYC), summing to 24 s.", "Its runs, timed or not, include those on the perfect crystal, and any on an element, but not those behind its hull of competing phases."]}}